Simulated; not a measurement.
{"formula": "AgNiBr4", "space_group": "P2/m", "property": "plasma frequency and Fermi velocity", "method": {"name": "r²SCAN+U+rVV10 (U = 2.4 eV on Ni)", "program": "The DFT code and BoltzTraP2 26.3.1", "known_error": "In our tests on 28 metals, its plasma frequencies missed the measured ones by 13% in the median and were mostly too high, most of all in the magnets Fe and FeSn, at 1.7 and 2.6 times the measured."}, "notes": ["BoltzTraP2 interpolated the bands from 981 irreducible k-points. The sums over the Fermi surface are at 300 K, without spin–orbit coupling. The plasma frequency is Drude's, unscreened. All electrons are taken to have one mean free path λ, which isn't calculated. Correlations that make electrons heavier are left out.", "These figures depend on the U, and this method can leave a real Mott insulator metallic.", "These are the figures of the magnetic order that is given, and can change much with that order.", "The remaining notes are on the crystal's structure and ground state.", "r²SCAN+U+rVV10 can choose the wrong magnetic order, or give one to a crystal that really has none."], "caution": "The crystal's structure or ground state is in some doubt; see the notes after the results.", "values": {"plasma_frequency_eV": 1.7, "rms_fermi_velocity_1e5_m_per_s": 2.55, "resistivity_times_mean_free_path_1e-16_ohm_m2": 47.3, "lowest_plasma_frequency_eV": 1.31, "highest_plasma_frequency_eV": 2.14, "resistivity_times_mean_free_path_along_best_axis_1e-16_ohm_m2": 32.1, "resistivity_times_mean_free_path_along_worst_axis_1e-16_ohm_m2": 73.5, "spin_polarisation_of_current_percent": -99}, "structure": {"cell": {"a": 6.641, "b": 3.736, "c": 6.511, "beta": 110.46}, "sites": [["Ag", "1a", 0, 0, 0], ["Ni", "1e", 0.5, 0.5, 0], ["Br", "2m", 0.2674, 0, 0.7612], ["Br", "2n", 0.2746, 0.5, 0.2478]], "relaxed_in": "r²SCAN+U+rVV10 (U = 2.4 eV on Ni)", "starting_structure": "a calculated one from the Alexandria database"}, "ground_state": {"method": "r²SCAN+U+rVV10", "program": "dft", "energy_above_hull_meV_per_atom": 35, "magnetic_order": "ferromagnetic", "kind_of_order_is_decided_in_this_method": false}, "notes_on_the_results": {"notes": ["The plasma frequency is 2.14 eV at 5° from the normal to the bc plane, 1.55 along b and 1.31 at 5° from c, with a root mean square of 1.70.", "The resistivity times λ is 32.1 × 10⁻¹⁶ Ω m² at 3° from the normal to the bc plane, 53.5 along b and 73.5 at 3° from c, with a harmonic mean of 47.3.", "The mean plasma frequency is 0.10 eV for the majority spin and 1.70 eV for the minority spin, which add in squares. In these sums the two spins have 0.01 and 0.42 states per eV and atom, with root-mean-square velocities of 1.05 and 2.57 × 10⁵ m/s. With one relaxation time, the current's spin polarisation is 99%, in favour of the minority spin.", "The remaining notes are on the crystal's structure and ground state.", "The magnetic order is undecided, since the lowest states are too close to rank with confidence.", "The crystal comes out as a metal with its U, which suits insulators: a U favours moments, and an order of charges or orbitals that would open a gap can be missed."]}, "run_times": {"this_property": ["r²SCAN+U+rVV10 single point with band energies, 6 runs (6 atoms, 640 k-points, spin-polarised): from 14 s (bands at 491 k-points) to 32 s (bands at 320 k-points) on 16 vCPUs, summing to 2.8 min.", "BoltzTraP2, band interpolation and Boltzmann transport, 3 runs (6 atoms, 4 bands): from 4 s (144 irreducible k-points) to 5 s (981 irreducible k-points) on 4 vCPUs (AMD EPYC), summing to 14 s.", "Together these used 45 vCPU-minutes."]}}